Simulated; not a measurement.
{"formula": "HfTiTaNb", "space_group": "P4mm", "property": "relaxed structure and formation energy", "method": {"name": "r²SCAN", "program": "dft", "known_error": "On alloys and other crystals with few anions or none in our tests, it missed measured formation enthalpies by 0.05 eV per atom and volumes by 1.5% on average. Its competing phases and elements may have used any of our builds. Put on one zero, their energies agreed within 0.13 meV per atom in nine of ten, but about one magnetic run in fifty ended in another state."}, "notes": ["A learned potential took the relaxation's first steps, and DFT finished it. No distortion of lower symmetry was looked for, except any that an order of spins or orbitals brings, so the crystal may be unstable against one.", "The values with spin–orbit coupling rest on a further run, with no atom moved and the spins started along c. All the others leave it out.", "The hull is built from a list of measured and predicted phases of these elements, in the same method. Most of those were relaxed by a learned potential and then loosely by DFT, which in a few left the potential's cell as it was.", "In our tests the cohesive energies of 22 transition metals missed by 0.4 eV per atom on average, and a compound carries its elements' errors in proportion.", "The states at the Fermi level are averaged over about 0.1 eV.", "Our list of phases has no other structure of this formula, so none was compared."], "caution": "Some of these results are doubtful; see the notes after them.", "structure": {"cell": {"a": 3.342, "c": 6.82}, "sites": [["Hf", "1a", 0, 0, 0], ["Ti", "1b", 0.5, 0.5, 0.2802], ["Ta", "1b", 0.5, 0.5, 0.7283], ["Nb", "1a", 0, 0, 0.5032]], "relaxed_in": "r²SCAN", "before_relaxation": {"source": "a calculated one from the Alexandria database", "space_group": "P4mm", "cell": {"a": 3.337, "c": 6.826}, "sites": [["Hf", "1a", 0, 0, 0], ["Ti", "1b", 0.5, 0.5, 0.2815], ["Ta", "1b", 0.5, 0.5, 0.7279], ["Nb", "1a", 0, 0, 0.5012]]}}, "values": {"formation_energy_eV_per_atom": 0.057, "energy_above_hull_meV_per_atom": 67, "cohesive_energy_eV_per_atom": 6.3, "band_gap_eV": 0.0, "states_at_fermi_level_per_eV_per_atom": 1.14, "unenhanced_sommerfeld_coefficient_mJ_per_K2_per_mol_of_atoms": 2.68, "density_g_per_cm3": 10.91, "volume_Å3_per_atom": 19.04, "magnetic_order": "antiferromagnetic", "kind_of_order_is_decided_in_this_method": true, "net_moment_μB_per_formula_unit": 0.0, "formation_energy_with_spin_orbit_eV_per_atom": 0.054, "band_gap_with_spin_orbit_eV": 0.0, "states_at_fermi_level_with_spin_orbit_per_eV_per_atom": 1.15, "dimensions_of_bonding": 3, "is_polar": true, "nearest_neighbours_Å": {"Ti–Nb": 2.81, "Ta–Nb": 2.82, "Hf–Ta": 3.0}, "neighbours": {"Hf": "4 Ta at 3.00 Å, 4 Ti at 3.04 Å, 4 Hf at 3.34 Å and 2 Nb at 3.39 and 3.43 Å", "Ti": "4 Nb at 2.81 Å, 4 Hf at 3.04 Å, 1 Ta at 3.06 Å and 4 Ti at 3.34 Å", "Ta": "4 Nb at 2.82 Å, 4 Hf at 3.00 Å, 1 Ti at 3.06 Å and 4 Ta at 3.34 Å", "Nb": "4 Ti at 2.81 Å, 4 Ta at 2.82 Å, 4 Nb at 3.34 Å and 2 Hf at 3.39 and 3.43 Å"}, "lowest_mixture_of_other_formulas": [{"formula": "Ta2Nb3", "space_group": "C2/m", "share_of_atoms": 0.417, "formation_energy_eV_per_atom": -0.005, "structure_is_by_analogy": true}, {"formula": "HfTi2", "space_group": "P6/mmm", "share_of_atoms": 0.375, "formation_energy_eV_per_atom": -0.017, "structure_is_from": "OQMD"}, {"formula": "Hf", "share_of_atoms": 0.125}, {"formula": "Ta", "space_group": "P-42_1m", "share_of_atoms": 0.083, "formation_energy_eV_per_atom": -0.01, "lies_below_the_elements_reference": true, "structure_is_from": "the Materials Project"}], "energy_above_that_mixture_meV_per_atom": 67}, "notes_on_the_results": {"notes": ["The formation energy is relative to hcp Hf, ω-Ti (lower in r²SCAN than its usual form), bcc Ta and bcc Nb.", "Only some starts reach its moments, and DFT often gives such a metal moments that the real one lacks, so this one's may not be real."]}, "run_times": {"relaxation_and_ground_state": ["The learned potential PET-MAD, first guess at the structure, which DFT may not use (4 atoms): 13 s on 4 vCPUs (AMD EPYC).", "r²SCAN single point, 21 runs: from 6 s (4 atoms, 432 k-points, spin-polarised, light settings) to 75 s (16 atoms, 128 k-points, spin-polarised, light settings) on 4 vCPUs, summing to 6.9 min.", "r²SCAN single point, 2 runs (spin-polarised): 23 s (8 atoms, 1,568 k-points) and 3.0 min (16 atoms, 784 k-points) on 16 vCPUs.", "r²SCAN relaxation, 2 runs (4 atoms, 486 k-points): 11 s (6 steps) and 20 s (5 steps) on 4 vCPUs.", "r²SCAN relaxation, 3 runs (5 steps): from 16 s (4 atoms, 2,744 k-points) to 61 s (16 atoms, 128 k-points, spin-polarised) on 16 vCPUs, summing to 1.9 min.", "r²SCAN single point with band energies (8 atoms, 1,568 k-points, bands at 157 k-points, spin-polarised): 38 s on 16 vCPUs (AMD EPYC).", "r²SCAN single point with density of states (8 atoms, 108 k-points, 864-point k-mesh for the density of states, spin-polarised): 57 s on 4 vCPUs (Intel Xeon).", "r²SCAN+SOC single point with density of states (8 atoms, 108 k-points, 864-point k-mesh for the density of states): 27 s on 16 vCPUs (AMD EPYC).", "Together these used 2.3 vCPU-hours."]}}